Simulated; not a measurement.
{"formula": "SrCa8As6", "space_group": "R-3", "property": "point defect", "of": {"defect": "C on As's site"}, "method": {"name": "r²SCAN+rVV10 supercell at one k-point, searched from several starting structures in PBEsol, corrected for its size, and set against HSE06's band edges", "program": "VASP 6.6.1, with our DFT code for the band edges and the permittivity, and pydefect 0.10.1 for the correction", "known_error": "Twenty-four acceptors' levels were 0.26 eV from measured ones on average, and mostly too deep; formation energies were 0.5 eV off for Schottky and Frenkel pairs, nearly all in halides, and a like calculation of neutral oxygen vacancies was 0.8 eV off."}, "notes": ["Charges from +1 to −1 were calculated, in a supercell of 60 atoms whose images lie 12.0 Å apart. There, at one mean-value k-point, away from Γ, VASP relaxed ten defect structures with PBEsol, and then, with r²SCAN+rVV10, the best at each charge that the defect held. A relaxation stops, often at its first step in the second functional, once it is predicted to gain under 4 meV more in the first or 8 meV in the second, and that gain is counted. One that runs out of steps may have up to 50 meV left. The size correction (after Kumagai and Oba) uses a static permittivity of 12.7 to 16.7 by axis.", "Each charge's spin was chosen at a k-point that splits degenerate levels, and in PBEsol unless another came close there, so a higher one may be the true one. Only the nearest neighbours are listed, so longer bonds may be left out.", "The remaining notes are on the crystal's structure and ground state.", "The gap in r²SCAN+rVV10 is typically 20 to 30% too narrow, by our tests."], "structure": {"cell": {"a": 8.282, "c": 21.805}, "sites": [["Sr", "3a", 0, 0, 0], ["Ca", "6c", 0, 0, 0.333], ["Ca", "18f", 0.0006, 0.335, 0.7816], ["As", "18f", 0.0008, 0.3375, 0.9224]], "relaxed_in": "r²SCAN+rVV10", "starting_structure": "a calculated one from the Alexandria database"}, "values": {"host_band_gap_eV": 2.05, "stable_charges": [1, 0, -1], "transition_levels": [{"charges": "+1/0", "above_valence_band_eV": 0.21, "below_conduction_band_eV": 1.84}, {"charges": "0/-1", "above_valence_band_eV": 0.94, "below_conduction_band_eV": 1.11}], "formation_energy_with_fermi_level_at_valence_band_top_eV": {"+1": 2.31, "0": 2.52, "-1": 3.46}, "formation_energy_with_fermi_level_in_mid_gap_eV": 2.44, "growth_for_these_energies": {"favours_the_defect": "most", "chemical_potentials_from_elements_at_0_K_eV": {"C": -0.19, "As": -2.77}, "in_equilibrium_with": ["the phases into which the crystal would decompose, in its place", "solid Ca₃As₂ from our own calculations", "solid Ca₅As₃ from the Materials Project", "solid Ca₂C₃ from our own calculations"]}, "unpaired_electrons": {"+1": 2, "0": 1, "-1": 0}, "capture_of_a_carrier": {"charge_before": 0, "captures": "electron", "zero_phonon_line_eV": 1.11, "relaxation_energy_eV": 0.39, "mean_phonon_energy_meV": 24, "huang_rhys_factor": 16.7, "classical_barrier_to_nonradiative_capture_eV": 0.32, "emission_peak_if_radiative_eV": 0.71, "emission_width_at_300_K_eV": 0.35}}, "ground_state": {"method": "r²SCAN+rVV10", "program": "our DFT code", "energy_above_hull_meV_per_atom": 20, "magnetic_order": "none"}, "notes_on_the_results": {"notes": ["Aligned by the mean electrostatic potential, HSE06's valence-band top lies 0.16 eV below r²SCAN+rVV10's, and its conduction-band bottom 0.20 eV above r²SCAN+rVV10's, whose gap is 1.69 eV with the supercell's settings. Unless it is said below, a deep level stays put while those edges move, so its depth changes by that edge's shift.", "At a charge of −1, it has 4 Ca at 2.43 to 2.55 Å and 1 Sr at 3.20 Å, where As had 6 Ca at 2.86 to 3.23 Å and 1 Sr at 3.27 Å (of which 2 Ca are now 3.62 Å away), and lies 0.5 Å off the site. At a charge of 0, with one unpaired electron and 75% of the atoms' spin on one C, it has 4 Ca at 2.46 to 2.54 Å and 1 Sr at 3.35 Å, where As had 6 Ca at 2.86 to 3.23 Å and 1 Sr at 3.27 Å (of which 2 Ca are now 3.78 Å away), and lies 0.5 Å off the site. At a charge of +1, with two unpaired electrons and 75% of the atoms' spin on one C, it has 4 Ca at 2.52 to 2.67 Å, where As had 6 Ca at 2.86 to 3.23 Å and 1 Sr at 3.27 Å (of which 1 Sr is now 3.49 Å away and 2 Ca are now 3.93 to 3.96 Å away), and lies 0.6 Å off the site.", "These energies put the crystal 20 meV per atom above its competing phases of other formulas, which is within the functional's error, so it is taken as level with them, which narrows the chemical potentials' range or fixes them.", "At a charge of 0 the defect can capture an electron from the conduction-band bottom, which frees 1.11 eV. The atoms then move, by 3.7 amu^½ Å in mass-weighted distance, and give 0.39 eV to phonons, so the emission peaks at 0.71 eV. Of that relaxation, 0.13 eV is the correction for the cell's size, mostly for the ions' polarisation beyond it. The motion and its forces are only those within the cell. By the forces that set off that motion, the phonons' mean energy is 24 meV, and so the Huang–Rhys factor is 17. That makes the band 0.23 eV wide at half its height in the cold, and 0.35 eV at 300 K. The two states' parabolas cross 0.32 eV up, which is the classical barrier to capture without light. Any error in HSE06's gap passes into these energies. Stiff modes rule the phonons' mean energy, so the Huang–Rhys factor is a lower bound. In our tests in GaN, this method's emission peaks were 0.15 to 0.9 eV too low."]}, "run_times": {"this_property": ["Our DFT code, r²SCAN single point, 2 runs (15 atoms): 11 s (3×3×3 k-mesh) and 18 s (98 k-points) on 4 vCPUs (AMD EPYC).", "Our DFT code, r²SCAN single point with band energies, 2 runs (15 atoms, 3×3×3 k-mesh): 10 s (bands at 31 k-points) and 11 s (bands at 44 k-points) on 16 vCPUs (AMD EPYC).", "Our DFT code, r²SCAN single point with band energies (15 atoms, 3×3×3 k-mesh, bands at 7 k-points): 15 s on 4 vCPUs (AMD EPYC).", "Our DFT code, HSE06 single point with band energies (15 atoms, 3×3×3 k-mesh, bands at 4 k-points): 1.8 min on 16 vCPUs (AMD EPYC).", "Our DFT code, r²SCAN single point with band energies (15 atoms, 4×4×4 k-mesh, bands at 4 k-points): 9 s on 4 vCPUs (AMD EPYC).", "Our DFT code, r²SCAN DFPT Γ-point phonons, permittivity and Born charges with their ground state (15 atoms, 50 k-points, further k-points of its own for the field's response): 70 s on 16 vCPUs (Intel Xeon).", "pydefect, finite-size charge corrections, 11 runs: 2 s each on 4 vCPUs, summing to 22 s.", "Its runs, timed or not, include those on the perfect crystal, and any on an element, but not those behind its hull of competing phases."]}}